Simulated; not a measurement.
{"material": "amorphous SiO₂/largely crystalline HfO₂ with an oxide layer of 50% Ga and 50% Ta", "family": "dipole layers between amorphous silica and largely crystalline hafnia", "design": {"dopant": "Ta", "codopant": "Ga", "share": 50}, "added_cations_1e14_per_cm2": {"Ga": 3.63, "Ta": 3.63}, "method": "Learned potentials made this structure. NEP89 quenched the two films, and PET-MAD relaxed them, and then, with every mass set to 25 u, melted the middle of the stack at 5000 K, held it at 3200 K for 4.5 ps, cooled it to 1400 K in 9 ps and then to 100 K, and relaxed it. r²SCAN at 500 eV (PAW, Γ point, dipole correction) then relaxed it for up to 12 steps, towards 0.12 eV/Å. Atoms tagged 0 stayed where the potentials put them, and those tagged 2 moved as one body. The undoped stacks' and crystalline oxides' values were calculated beforehand in the DFT code, with the same PAW files. A threshold shift is the vacuum step of a blank, which is the same stack with a layer of HfO₂, less this stack's.", "check_against_measurements": "This method missed its check: for six elements, differences between mean shifts were 0.32 V off, where 0.25 was allowed and predicting no change gives 0.44. That supports a large change's direction, and not its size. The other quantities are unchecked. No measured shift was compared for Ga.", "limits": "There is no silicon channel, gate metal or fixed charge, and the layer was put at the interface by hand. The potentials have no explicit long-range electrostatics. PET-MAD's energies favour large dipoles more than r²SCAN's do, so it probably exaggerates differences between layers. The slab's free faces can set its gap. The melt's height is fixed by an assumed volume for each oxide, which the added thickness mostly repeats.", "note": "This is one small glass. Its step scatters from glass to glass by 0.6 to 1.2 V, depending on the layer, so only the mean of many is a prediction. A state's shares are as the DFT code divides it among the atoms, and another division would give other shares.", "zero_of_the_shifts": "The blank only adds HfO₂ to HfO₂, which should shift nothing, yet its vacuum step lies 0.26 ± 0.05 V from that of the stack with no layer, for an unknown cause. So the zero of these shifts is unsure by about that much, and those from the blank were mostly more negative than the measured ones.", "threshold_shift_of_all_cells_V": {"mean": 0.022, "standard_error": 0.058, "cells": 127, "mean_from_the_stack_with_no_layer": 0.29}, "r2SCAN": {"vacuum_step_hafnia_less_silica_eV": -1.967, "slab_gap_eV": 3.962, "highest_filled_state_shares": {"Si": 0.02, "O": 0.94, "Hf": 0.0, "Ga": 0.03, "Ta": 0.01}, "lowest_empty_state_shares": {"Si": 0.0, "O": 0.43, "Hf": 0.18, "Ga": 0.07, "Ta": 0.32}, "threshold_shift_V": 0.563, "largest_force_left_eV_per_angstrom": 0.314, "dopants": {"Ga": {"effective_coordination_number": 4.05, "oxygen_bond_angstrom": 1.867, "share_of_its_oxygens_on_Si": 0.25, "share_of_its_oxygens_on_Hf": 0.56}, "Ta": {"effective_coordination_number": 4.79, "oxygen_bond_angstrom": 1.917, "share_of_its_oxygens_on_Si": 0.26, "share_of_its_oxygens_on_Hf": 0.47}}, "Si_O_Si_bridges": 43, "oxygens_on_one_Si": 10, "O_O_bonds": 0}, "structure_from_the_learned_potentials": {"cell_angstrom": [10.5, 10.5, 29.0], "elements": "Si O Si O O Si Si O Si O O O O Si O Si O O O O Si O Si O O Si Si Si O O O O Si O O Si O O O Si O O O Si O Si O O O O O O O Si Si O O O O O O O Si Si Si O Si O O Si O O O Hf O O O Hf Hf O Hf O O O O O O O O O O Hf O O O Hf O O O Hf O O O O O Hf O O O Hf O Hf O Hf Hf O Hf O O O O O Hf Hf O Hf Hf O O O Hf O Hf Hf O O Hf O O O Hf O Hf Hf O Ga O O O O Ga O Ta O O Ta Ta Ga O O O O O O Ga Ta O O", "tags": "000011000110111111111010000111101010110101001101010011001110000000001100122111212212122122211111112122112221221221221211122211112212211221222111111111111111111111111111", "positions_angstrom": [[4.75, 7.036, 8.588], [2.42, 5.132, 5.842], [0.911, 1.338, 6.107], [9.968, 1.146, 5.338], [4.481, 9.336, 10.804], [7.591, 5.891, 9.191], [4.015, 5.354, 6.219], [6.361, 6.863, 8.798], [9.177, 10.267, 5.771], [0.018, 8.555, 9.858], [4.728, 1.326, 12.169], [8.077, 5.046, 7.94], [8.57, 2.618, 11.283], [4.175, 1.398, 13.729], [4.042, 9.473, 18.057], [9.367, 7.818, 10.706], [2.285, 4.979, 10.512], [2.584, 0.832, 16.421], [4.522, 1.08, 9.452], [2.386, 8.55, 9.133], [1.209, 4.702, 9.309], [4.184, 5.686, 7.828], [2.852, 9.013, 10.621], [8.884, 2.545, 8.052], [4.571, 6.675, 5.431], [6.017, 2.934, 6.194], [1.333, 4.062, 6.435], [4.148, 0.466, 10.908], [10.078, 7.2, 12.056], [8.869, 6.748, 9.624], [2.51, 0.092, 10.984], [9.097, 10.41, 7.411], [8.928, 4.122, 10.937], [2.568, 8.235, 5.45], [4.7, 6.005, 15.057], [8.727, 3.839, 7.079], [8.089, 8.65, 11.149], [7.021, 1.066, 9.729], [7.56, 3.459, 5.99], [9.22, 6.265, 13.118], [10.188, 4.301, 6.442], [2.866, 2.335, 13.76], [1.618, 2.688, 5.601], [0.97, 7.788, 8.803], [0.941, 6.204, 8.801], [8.27, 1.129, 10.779], [4.386, 8.223, 7.527], [0.364, 2.766, 15.036], [6.209, 0.022, 7.446], [9.573, 0.744, 9.849], [0.701, 8.116, 7.269], [10.209, 9.089, 5.25], [10.305, 4.159, 9.978], [3.033, 6.288, 11.139], [6.171, 10.5, 5.816], [0.667, 1.459, 7.706], [7.523, 4.762, 10.357], [2.315, 7.744, 11.502], [4.188, 6.775, 10.103], [5.818, 1.536, 5.355], [7.659, 10.104, 5.24], [1.819, 3.884, 7.957], [4.148, 8.184, 5.905], [5.887, 1.155, 8.556], [1.2, 8.951, 5.964], [4.926, 4.071, 5.802], [9.696, 1.158, 8.297], [5.078, 9.391, 5.315], [9.163, 4.833, 12.364], [4.894, 2.87, 16.364], [1.77, 10.483, 5.976], [5.759, 2.565, 7.765], [4.166, 7.708, 19.953], [4.292, 2.479, 23.335], [0.292, 9.483, 21.747], [4.148, 4.148, 19.473], [1.527, 6.26, 18.196], [5.35, 9.483, 19.687], [6.958, 7.729, 22.232], [1.482, 7.84, 20.116], [4.295, 5.978, 23.334], [3.149, 0.73, 23.757], [7.684, 0.385, 16.367], [5.591, 7.728, 23.705], [6.617, 4.277, 20.091], [0.294, 5.981, 21.747], [5.543, 9.482, 21.748], [9.147, 6.081, 18.019], [0.339, 4.229, 23.702], [8.068, 2.479, 21.943], [8.071, 5.979, 21.942], [2.566, 4.46, 18.144], [6.688, 7.674, 20.094], [2.662, 8.022, 15.253], [1.404, 4.307, 20.012], [5.247, 5.908, 19.711], [8.053, 0.35, 12.187], [1.49, 0.63, 20.011], [8.399, 4.229, 23.755], [0.015, 5.908, 19.554], [5.54, 2.48, 21.748], [3.15, 7.73, 23.756], [5.137, 2.068, 14.953], [9.444, 7.759, 19.858], [0.289, 2.478, 21.744], [9.544, 2.478, 23.331], [3.148, 4.23, 23.759], [2.11, 2.405, 18.472], [5.59, 4.228, 23.704], [9.547, 9.478, 23.335], [9.443, 0.678, 19.923], [9.543, 5.978, 23.332], [0.342, 0.73, 23.704], [0.227, 2.411, 19.43], [1.707, 4.229, 22.231], [2.82, 9.48, 21.945], [9.76, 0.041, 16.119], [5.543, 5.979, 21.747], [5.894, 4.121, 16.73], [6.836, 9.49, 18.363], [4.144, 0.77, 19.847], [8.401, 0.731, 23.759], [4.294, 9.48, 23.333], [6.957, 0.729, 22.233], [6.781, 7.689, 16.481], [0.098, 9.463, 19.631], [7.942, 7.715, 18.42], [4.049, 6.201, 17.832], [2.818, 2.48, 21.946], [2.821, 5.978, 21.945], [5.492, 2.482, 19.605], [5.59, 0.731, 23.706], [1.707, 0.729, 22.23], [2.776, 7.833, 18.518], [1.575, 9.529, 18.132], [8.069, 9.48, 21.951], [1.709, 7.729, 22.23], [6.646, 0.724, 20.127], [8.4, 7.726, 23.758], [0.341, 7.731, 23.703], [6.956, 4.229, 22.23], [9.397, 4.004, 19.491], [8.011, 0.66, 18.466], [7.897, 4.339, 18.107], [3.812, 10.372, 14.085], [6.944, 9.325, 15.671], [8.765, 9.358, 14.67], [9.88, 5.915, 14.549], [3.388, 5.865, 12.661], [7.876, 7.148, 13.319], [5.614, 6.101, 16.599], [0.647, 4.115, 17.399], [3.028, 6.367, 14.459], [4.749, 1.883, 17.699], [6.216, 9.35, 13.951], [10.369, 4.423, 15.711], [7.799, 9.111, 13.041], [2.129, 2.386, 15.391], [9.893, 1.481, 17.619], [8.646, 4.033, 16.289], [6.645, 5.997, 18.218], [9.369, 9.324, 17.782], [3.352, 3.529, 16.374], [7.201, 2.463, 18.407], [2.468, 9.859, 15.118], [2.846, 0.62, 18.391], [1.794, 5.253, 15.205], [0.737, 10.235, 14.949]]}, "structure_after_r2SCAN": {"cell_angstrom": [10.5, 10.5, 29.0], "elements": "Si O Si O O Si Si O Si O O O O Si O Si O O O O Si O Si O O Si Si Si O O O O Si O O Si O O O Si O O O Si O Si O O O O O O O Si Si O O O O O O O Si Si Si O Si O O Si O O O Hf O O O Hf Hf O Hf O O O O O O O O O O Hf O O O Hf O O O Hf O O O O O Hf O O O Hf O Hf O Hf Hf O Hf O O O O O Hf Hf O Hf Hf O O O Hf O Hf Hf O O Hf O O O Hf O Hf Hf O Ga O O O O Ga O Ta O O Ta Ta Ga O O O O O O Ga Ta O O", "tags": "000011000110111111111010000111101010110101001101010011001110000000001100122111212212122122211111112122112221221221221211122211112212211221222111111111111111111111111111", "positions_angstrom": [[4.75, 7.036, 8.588], [2.42, 5.132, 5.842], [0.911, 1.338, 6.107], [9.968, 1.146, 5.338], [4.56, 9.26, 10.681], [7.692, 6.039, 9.101], [4.015, 5.354, 6.219], [6.361, 6.863, 8.798], [9.177, 10.267, 5.771], [0.1, 8.697, 9.827], [4.969, 1.234, 11.94], [8.077, 5.046, 7.94], [8.41, 2.73, 11.171], [4.381, 1.368, 13.459], [4.154, 9.665, 17.632], [9.367, 7.901, 10.475], [2.322, 4.948, 10.478], [2.703, 1.003, 16.064], [4.466, 1.024, 9.327], [2.438, 8.415, 9.173], [1.229, 4.696, 9.3], [4.184, 5.686, 7.828], [2.926, 8.934, 10.63], [8.884, 2.545, 8.052], [4.571, 6.675, 5.431], [6.017, 2.934, 6.194], [1.333, 4.062, 6.435], [4.219, 0.384, 10.782], [10.098, 7.034, 11.666], [8.884, 7.097, 9.178], [2.599, 0.009, 10.995], [9.097, 10.41, 7.411], [9.01, 4.181, 10.976], [2.568, 8.235, 5.45], [4.787, 6.37, 14.72], [8.727, 3.839, 7.079], [8.104, 8.656, 11.063], [6.986, 1.046, 9.74], [7.56, 3.459, 5.99], [9.412, 6.288, 12.944], [10.188, 4.301, 6.442], [3.074, 2.304, 13.364], [1.618, 2.688, 5.601], [0.97, 7.788, 8.803], [0.905, 6.203, 8.841], [8.247, 1.194, 10.754], [4.386, 8.223, 7.527], [0.619, 3.091, 14.653], [6.209, 0.022, 7.446], [9.565, 0.803, 9.862], [0.701, 8.116, 7.269], [10.209, 9.089, 5.25], [10.351, 4.14, 10.003], [3.074, 6.218, 11.151], [6.171, 10.5, 5.816], [0.667, 1.459, 7.706], [7.802, 5.152, 10.454], [2.434, 7.716, 11.616], [4.226, 6.721, 10.127], [5.818, 1.536, 5.355], [7.659, 10.104, 5.24], [1.819, 3.884, 7.957], [4.148, 8.184, 5.905], [5.887, 1.155, 8.556], [1.2, 8.951, 5.964], [4.926, 4.071, 5.802], [9.696, 1.158, 8.297], [5.078, 9.391, 5.315], [9.302, 4.73, 12.482], [5.088, 2.962, 15.964], [1.77, 10.483, 5.976], [5.759, 2.565, 7.765], [4.304, 7.855, 19.44], [4.42, 2.626, 22.906], [0.42, 9.63, 21.318], [4.279, 4.291, 18.984], [1.648, 6.396, 17.844], [5.47, 9.625, 19.238], [7.086, 7.876, 21.803], [1.661, 8.052, 19.673], [4.423, 6.124, 22.905], [3.277, 0.876, 23.328], [7.917, 0.604, 15.97], [5.719, 7.874, 23.275], [6.728, 4.409, 19.676], [0.422, 6.128, 21.317], [5.671, 9.628, 21.319], [9.293, 6.209, 17.602], [0.468, 4.376, 23.272], [8.196, 2.626, 21.514], [8.199, 6.126, 21.512], [2.702, 4.619, 17.61], [6.83, 7.882, 19.663], [2.692, 8.196, 15.306], [1.545, 4.444, 19.625], [5.328, 6.038, 19.285], [8.104, 0.389, 12.147], [1.626, 0.785, 19.59], [8.527, 4.376, 23.325], [0.157, 6.012, 19.163], [5.668, 2.627, 21.319], [3.279, 7.877, 23.327], [5.357, 2.095, 14.609], [9.595, 7.868, 19.472], [0.417, 2.625, 21.315], [9.672, 2.625, 22.902], [3.276, 4.377, 23.33], [2.304, 2.58, 18.08], [5.718, 4.375, 23.275], [9.675, 9.625, 22.906], [9.581, 0.821, 19.526], [9.672, 6.125, 22.903], [0.47, 0.877, 23.274], [0.39, 2.608, 18.998], [1.835, 4.376, 21.802], [2.949, 9.627, 21.515], [9.953, 0.14, 15.781], [5.671, 6.126, 21.318], [6.053, 4.258, 16.279], [6.908, 9.653, 17.798], [4.28, 0.916, 19.462], [8.529, 0.878, 23.33], [4.422, 9.626, 22.904], [7.085, 0.876, 21.804], [6.991, 7.749, 16.132], [0.236, 9.596, 19.226], [8.102, 7.84, 18.037], [4.188, 6.33, 17.384], [2.946, 2.627, 21.517], [2.95, 6.125, 21.515], [5.616, 2.624, 19.188], [5.719, 0.878, 23.277], [1.835, 0.875, 21.8], [2.884, 7.994, 17.989], [1.654, 9.715, 17.669], [8.197, 9.626, 21.522], [1.837, 7.876, 21.801], [6.785, 0.83, 19.687], [8.528, 7.873, 23.329], [0.47, 7.877, 23.274], [7.085, 4.376, 21.801], [9.497, 4.162, 19.154], [8.169, 0.82, 18.079], [8.033, 4.479, 17.742], [3.98, 10.36, 13.876], [7.043, 9.506, 15.587], [8.982, 9.357, 14.481], [10.372, 6.171, 14.261], [3.308, 5.73, 12.674], [8.088, 7.15, 13.253], [5.796, 6.23, 16.199], [0.688, 4.172, 17.198], [3.037, 6.561, 14.36], [4.947, 2.0, 17.305], [6.339, 9.39, 13.872], [10.525, 4.621, 15.467], [7.91, 9.12, 12.955], [2.305, 2.482, 14.952], [10.062, 1.628, 17.235], [8.783, 4.212, 15.881], [6.783, 6.109, 17.857], [9.476, 9.451, 17.446], [3.556, 3.591, 15.919], [7.356, 2.613, 18.011], [2.564, 9.99, 14.88], [2.96, 0.776, 18.018], [2.076, 5.455, 15.464], [0.891, 10.497, 14.516]]}, "run_times": ["melt and quench of 2 cells with the learned potential PET-MAD, 64 runs (168 atoms): 1,980 to 5,431 s each on 4 vCPUs (AMD EPYC, Intel Xeon).", "r²SCAN relaxation, 128 runs (168 atoms): 87 to 1,129 s each on 16 vCPUs (AMD EPYC, Intel Xeon).", "HSE06 single point, 4 runs (168 atoms): 411 to 964 s each on 16 vCPUs (AMD EPYC, Intel Xeon)."]}